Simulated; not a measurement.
{"formula": "AgInO2", "space_group": "R-3m", "property": "shifts of the vibrations at Γ with pressure", "method": {"name": "harmonic modes at Γ, from force constants by perturbation theory in r²SCAN, in cells with 2% less and more volume, with the shape and atoms relaxed", "program": "The DFT code, with our own scripts for the modes and their slopes", "known_error": "In our tests on 14 insulators without moments, half of 62 measured slopes, all under 10 cm⁻¹ per GPa, were met within 0.4, and nine in ten within 1.1."}, "notes": ["A Grüneisen parameter is −d ln ν/d ln V, and a slope is that times the frequency over the bulk modulus, both at zero pressure and 0 K.", "In our tests, two codes' Grüneisen parameters differed by up to 0.15 for lines above 170 cm⁻¹, and mostly by up to 0.4 for those from 90 to 150, and none under 90 was compared. For a line near 90 cm⁻¹ that pressure softens fast, they were −5.9 and −4.4.", "Polar modes are taken at their transverse frequencies.", "The remaining notes are on the crystal's structure and ground state.", "r²SCAN puts Cu's and Ag's filled d levels too high, so such a compound's gap is typically 0.8 to 1.5 eV too narrow, and can close."], "values": {"highest_mode_slope_cm-1_per_GPa": 6.6, "highest_mode_gruneisen_parameter": 1.33, "least_gruneisen_parameter_of_modes_from_50_cm-1": -0.7, "modes": [{"frequency_cm-1": 81, "symmetry": "Eu", "allowed_in": "infrared", "gruneisen_parameter": -0.7, "slope_cm-1_per_GPa": -0.5, "kinetic_energy_and_motion": "Ag 57%, In 37%"}, {"frequency_cm-1": 239, "symmetry": "A2u", "allowed_in": "infrared", "gruneisen_parameter": 1.3, "slope_cm-1_per_GPa": 2.5, "kinetic_energy_and_motion": "In 50%, Ag 49%"}, {"frequency_cm-1": 341, "symmetry": "Eg", "allowed_in": "Raman", "gruneisen_parameter": 1.2, "slope_cm-1_per_GPa": 3.3, "kinetic_energy_and_motion": "O 100%; stretches In–O"}, {"frequency_cm-1": 364, "symmetry": "Eu", "allowed_in": "infrared", "gruneisen_parameter": 1.6, "slope_cm-1_per_GPa": 4.8, "kinetic_energy_and_motion": "O 81%, In 18%; stretches In–O"}, {"frequency_cm-1": 523, "symmetry": "A2u", "allowed_in": "infrared", "gruneisen_parameter": 1.71, "slope_cm-1_per_GPa": 7.3, "kinetic_energy_and_motion": "O 87%; stretches Ag–O and In–O"}, {"frequency_cm-1": 611, "symmetry": "A1g", "allowed_in": "Raman", "gruneisen_parameter": 1.33, "slope_cm-1_per_GPa": 6.6, "kinetic_energy_and_motion": "O 100%; stretches Ag–O and In–O"}], "bulk_modulus_GPa": 122, "percent_change_of_axes_for_1_percent_of_volume": {"a": 0.43, "c": 0.15}}, "structure": {"cell": {"a": 3.284, "c": 18.951}, "sites": [["Ag", "3a", 0, 0, 0], ["In", "3b", 0, 0, 0.5], ["O", "6c", 0, 0, 0.11]], "relaxed_in": "r²SCAN", "starting_structure": "a measured one from the Crystallography Open Database"}, "ground_state": {"method": "r²SCAN", "program": "dft", "energy_above_hull_meV_per_atom": 0, "magnetic_order": "none"}, "notes_on_the_results": {"notes": ["A separate calculation of its harmonic spectrum, by frozen waves, found no imaginary mode at its own wavevectors."]}, "run_times": {"this_property": ["r²SCAN relaxation in a fixed cell, 5 runs (4 atoms, 722 k-points): from 7 s to 28 s (both of those: 3 steps) on 4 vCPUs, summing to 81 s.", "r²SCAN DFPT Γ-point phonons with their ground state, 3 runs (4 atoms, 256 k-points): 2.3 to 3.1 min each on 4 vCPUs (AMD EPYC), summing to 8.1 min.", "Together these used 38 vCPU-minutes."]}}